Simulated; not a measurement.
{"formula": "BaNiIO6", "space_group": "P312", "property": "electric field gradients and quadrupole couplings", "method": {"name": "r²SCAN", "program": "our DFT code", "known_error": "In our tests on 74 crystals, none a known magnet or with a U, 83 quadrupole couplings lay typically 10% from the measured ones, but small ones can be far off, and in four salts with nearly degenerate d orbitals Fe's Mössbauer splittings were mostly 1.6 to 3 times too large."}, "notes": ["The gradients are for atoms at rest. Vzz is the tensor's principal value of largest size. A coupling is the size of eQVzz/h, for the isotope's tabulated quadrupole moment Q (Stone, IAEA, INDC(NDS)-0833, 2021).", "Spin–orbit coupling is left out, which can move the gradients at and beside I. In our tests it moved some heavy elements' by next to nothing, and Bi's in Bi₂Se₃ by over half.", "The gradient at Ni is less sure than the known error says. In our repeats of gradients over 0.3 × 10²¹ V/m² that passed our other checks, our DFT code's and VASP's sizes differed by over a quarter at 17 of 48 sites of Ni and 12 of 44 of Ir, against 4% of all others.", "The remaining notes are on the crystal's structure and ground state.", "r²SCAN can choose the wrong magnetic order, or give one to a crystal that really has none."], "caution": "The crystal's structure or ground state is in some doubt; see the notes after the results.", "values": {"sites": {"Ba": {"Vzz_1e21_V_per_m2": -16.6, "asymmetry": 0.06, "isotope": "137Ba", "quadrupole_coupling_size_MHz": 94.7, "highest_NQR_line_MHz": 47.4}, "Ni": {"Vzz_1e21_V_per_m2": 9.4, "asymmetry": 0.26, "isotope": "61Ni", "quadrupole_coupling_size_MHz": 36.8, "highest_NQR_line_MHz": 18.6}, "I": {"Vzz_1e21_V_per_m2": 2.05, "asymmetry": 0.31, "Vzz_axis": "at 49° to its shortest bond (to O)", "isotope": "127I", "quadrupole_coupling_size_MHz": 34.2, "highest_NQR_line_MHz": 10.1}, "O": {"Vzz_1e21_V_per_m2": 13.6, "asymmetry": 0.45, "isotope": "17O", "quadrupole_coupling_size_MHz": 8.44, "highest_NQR_line_MHz": 2.44}}}, "structure": {"cell": {"a": 5.107, "c": 5.823}, "sites": [["Ba", "1a", 0, 0, 0], ["Ni", "1d", "1/3", "2/3", 0.5], ["I", "1f", "2/3", "1/3", 0.5], ["O", "6l", 0.3866, 0.0098, 0.6849]], "relaxed_in": "r²SCAN", "starting_structure": "a calculated one from the Materials Project"}, "ground_state": {"method": "r²SCAN", "program": "our DFT code", "energy_above_hull_meV_per_atom": 0, "magnetic_order": "ferromagnetic", "kind_of_order_is_decided_in_this_method": false}, "notes_on_the_results": {"notes": ["By Löwdin's projections, I's p orbital along the axis of Vzz holds 0.83 electrons, and the two across it 0.83 each on average. These counts move charge from anions to cations, so they compare only between sites with like neighbours, and to about 0.03 electron. In our tests an imbalance of under 0.2 electron followed the gradient poorly.", "The gradients are those of the magnetic state, whose order, uneven filling of the orbitals or slight distortion can give a site a gradient or an asymmetry that the structure's symmetry forbids. Where it makes a site's atoms differ, the largest is given. Vzz runs from −12.9 to +13.6 at O. An NQR line leaves out the hyperfine field of that order, which would split it.", "The remaining notes are on the crystal's structure and ground state.", "The magnetic order is undecided, since the lowest states are too close to rank with confidence.", "A distortion to a lower symmetry strains the crystal by up to 1.7% and shifts atoms by up to 0.07 Å, which is averaged out in the structure that is given.", "Without a U, the gap in r²SCAN of a compound with moments on an open d shell can be several times too narrow."]}, "run_times": {"this_property": ["Our DFT code, r²SCAN single point with electric field gradients (9 atoms, 300 k-points, spin-polarised): 32 s on 16 vCPUs (Intel Xeon).", "Our DFT code, r²SCAN single point (9 atoms, 300 k-points, spin-polarised): 34 s on 16 vCPUs (Intel Xeon).", "Together these used 18 vCPU-minutes."]}}